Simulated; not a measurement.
{"formula": "Bi", "space_group": "R-3m", "property": "relaxed structure and ground state", "method": {"name": "HSEsol", "program": "dft", "in_general": "The crystal is relaxed with density functional theory in a plane-wave PAW code, using HSEsol, a hybrid of PBEsol with a quarter of exact exchange at short range, with spin. DFT starts from a learned potential's guess (PET-MAD or PET-OMat) where that lies near the starting structure, and from the starting structure too where the guess goes far. A few collinear magnetic orders are tried wherever a moment survives, and the relaxation keeps the starting symmetry unless such an order lowers it. All this is at 0 K, for perfectly ordered crystals, without zero-point energy, spin–orbit coupling, a Hubbard U or long-range dispersion forces. Here r²SCAN relaxes each crystal first and searches its magnetic orders. HSEsol then relaxes it again on a coarser k-mesh, and its energy is corrected to the usual mesh by the change that r²SCAN shows between the two. In HSE06, where we tested it, that leaves an error of about 2 meV per atom in an insulator, and up to 20 in a metal. Where both functionals give a crystal no moments and a gap of over 0.15 eV, and r²SCAN shows that the coarser mesh displaces its structure, that is corrected in the same way.", "caveats": ["HSEsol keeps HSE06's screening length, which HSE06's authors chose partly by its agreement with 13 solids' measured band gaps."]}, "values": {"volume_Å3_per_atom": 34.41, "density_g_per_cm3": 10.08, "formation_energy_eV_per_atom": 0.0, "band_gap_eV": 0.0, "magnetic_order": "none"}, "structure": {"cell": {"a": 4.487, "c": 11.841}, "sites": [["Bi", "6c", 0, 0, 0.2339]], "relaxed_in": "HSEsol", "starting_structure": "a measured one from the Crystallography Open Database", "before_relaxation": {"space_group": "R-3m", "cell": {"a": 4.546, "c": 11.862}, "sites": [["Bi", "6c", 0, 0, 0.2339]]}}, "measured": ["Measured at 298 K: a = 4.546 Å and c = 11.862 Å (Schiferl and Barrett, Journal of Applied Crystallography, 1969; COD 9009658). The relaxed volume is 2.8% smaller. In the measured cell, the relaxed fractional coordinates put every atom within 0.01 Å of its measured place."], "notes_on_the_results": {"notes": ["Relaxed Bi: space group R-3m, 2 atoms in the primitive cell, 34.41 Å³ per atom, 10.08 g/cm³", "Neighbours: Bi has 6 Bi (3 at 3.04 and 3 at 3.50 Å) [octahedron, uneven bonds, angles 80 to 95°].", "The strongest bonds, judged by their lengths, form a three-dimensional network, which would be layers without the Bi–Bi bonds of 3.50 Å or more.", "Formation energy: 0.000 eV per atom, from rhombohedral Bi (space group R-3m).", "Magnetism: no moments.", "r²SCAN had relaxed the crystal to 36.80 Å³ per atom.", "Band gap (HSEsol): none, as the valence and conduction bands overlap, by at least 0.39 eV."]}, "run_times": {"this_calculation": ["r²SCAN single point, 3 runs (2 atoms): from 4 s (9×9×9 k-mesh) to 11 s (15×15×15 k-mesh) on 4 vCPUs, summing to 20 s.", "r²SCAN relaxation (2 atoms, 11×11×11 k-mesh, 7 steps): 25 s on 4 vCPUs (AMD EPYC).", "r²SCAN relaxation (2 atoms, 15×15×15 k-mesh, 6 steps): 22 s on 16 vCPUs (Intel Xeon).", "HSEsol relaxation (2 atoms, 9×9×9 k-mesh, 7 steps): 3.4 min on 16 vCPUs (AMD EPYC).", "r²SCAN single point with band energies, 4 runs (2 atoms, 9×9×9 k-mesh): from 4 s (bands at 52 k-points) to 25 s (bands at 1,173 k-points) on 4 vCPUs (Intel Xeon), summing to 44 s.", "HSEsol single point with band energies (2 atoms, 6×6×6 k-mesh, bands at 9 k-points): 73 s on 16 vCPUs (Intel Xeon).", "Together these used 85 vCPU-minutes."]}}